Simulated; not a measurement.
{"formula": "Ni2Mn3O8", "space_group": "C2/m", "property": "lattice thermal conductivity", "of": {"temperature_K": 600}, "method": {"name": "the phonons' Boltzmann equation with three-phonon, four-phonon and isotope scattering but none by spins, and wave-like tunnelling between branches, on forces from r²SCAN+U", "program": "The DFT code, phono3py 4.13 and FourPhonon 1.3, with our own scripts for the force constants", "known_error": "In our test of r²SCAN near 300 K on 44 crystals that are bonded in three dimensions, it lay typically 13% above single crystals' measured values and 50% above polycrystals', and one in ten was off by a factor of 2. None of those was a metal or a magnet, or held hydrogen."}, "notes": ["The conductivity is a mean over directions, for the perfect lattice as it is at 0 K, whether or not that survives to this temperature.", "The force constants were fitted to the forces in 108 randomly displaced supercells, with Born charges found by perturbation theory with PBEsol+U, on the crystal as relaxed in that, with a U of 3.9 eV on Mn and 6.2 eV on Ni.", "The forces are those of the ferrimagnetic state that was calculated, at 0 K. Heat that the spins carry is left out, and so is their scattering of phonons. That scattering would lower the lattice's part, above all where the spins are disordered. In our test at 300 K, MnF₂, MnO and MnTe, and NiO and Fe₂O₃ with a U, came out at 0.7 to 1.4 times their measured conductivities, but Cr₂O₃ at 3.4 times.", "The strongest bonds set the cubic forces' share, which says little of a loosely held atom.", "The carriers' medians are weighted by the heat that each mode carries, and that of the free path needn't be the product of the other two. These medians follow whichever modes still carry the heat, so more scattering can raise them.", "Branches are counted from the lowest at each wavevector.", "The phonons' mesh has 630 wavevectors, and a listed mode's share of the heat is that of all its equivalent wavevectors together. The modes nearest Γ also stand for the longer waves that the mesh misses, so their shares, and those of the lowest frequencies, depend on the mesh.", "Tunnelling between branches is in the conductivity, and is left out of the shares of the heat and of the medians.", "The crystal is taken as perfectly ordered, and any mixing of its elements on one kind of site, as in a solid solution, would usually lower the conductivity, and greatly if their masses differ widely.", "An element's sites are numbered in the order in which the structure lists them.", "The heat capacity and the diffusivity too are the vibrations' alone.", "Wavevectors q are in the reciprocal axes of the conventional cell.", "The remaining notes are on the crystal's structure and ground state.", "In our tests on oxides, the gap in r²SCAN with a U missed measured ones by 0.5 eV on average, and was about as often too wide as too narrow.", "r²SCAN+U can choose the wrong magnetic order, or give one to a crystal that really has none."], "values": {"conductivity_W_per_m_K": 12, "conductivity_by_axis_W_per_m_K": {"a": 7.5, "b": 14, "c": 14}, "principal_conductivities_W_per_m_K": [7.4, 14, 14], "isotopically_pure_conductivity_W_per_m_K": 12, "conductivity_in_100_nm_grains_W_per_m_K": 7.7, "conductivity_by_axis_within_one_100_nm_grain_W_per_m_K": {"a": 4.3, "b": 9.6, "c": 9.1}, "frequency_below_which_heat_is_carried_in_100_nm_grains_cm-1": {"50%": 107, "90%": 287}, "percent_of_heat_by_the_lowest_three_branches_in_100_nm_grains": 76, "lattice_thermal_diffusivity_mm2_per_s": 3.2, "isochoric_heat_capacity_MJ_per_m3_K": 3.78, "heat_carriers": {"median_free_path_nm": 42, "median_speed_km_per_s": 4.0, "median_lifetime_ps": 9.4, "percent_of_heat_capacity_that_carries_half_the_heat": 0.76}, "frequency_below_which_heat_is_carried_cm-1": {"50%": 85, "90%": 220}, "percent_of_heat_by_frequency_cm-1": {"0 to 50": 20, "50 to 100": 40, "100 to 150": 22, "150 to 200": 6, "200 to 250": 3, "250 to 300": 2, "300 to 350": 2, "over 350": 4}, "percent_of_heat_by_branch": {"1": 32, "2": 26, "3": 26, "4": 2, "5": 1, "6": 1, "7 to 39": 12}, "modes_that_carry_the_most_heat": [{"branch": 3, "at": "q = (0, 1/7, 0)", "equivalent_wavevectors": 2, "frequency_cm-1": 71, "speed_km_per_s": 8.2, "lifetime_ps": 24, "percent_of_heat": 3.0}, {"branch": 3, "at": "q = (0, 0, 1/9)", "equivalent_wavevectors": 2, "frequency_cm-1": 60, "speed_km_per_s": 7.7, "lifetime_ps": 27, "percent_of_heat": 2.6}, {"branch": 2, "at": "q = (0, 1/7, 1/9)", "equivalent_wavevectors": 4, "frequency_cm-1": 54, "speed_km_per_s": 4.6, "lifetime_ps": 36, "percent_of_heat": 2.1}, {"branch": 1, "at": "q = (1/5, 1/7, 0)", "equivalent_wavevectors": 4, "frequency_cm-1": 41, "speed_km_per_s": 3.8, "lifetime_ps": 50, "percent_of_heat": 2.1}, {"branch": 3, "at": "q = (1/5, 1/7, −1/9)", "equivalent_wavevectors": 4, "frequency_cm-1": 92, "speed_km_per_s": 7.4, "lifetime_ps": 15, "percent_of_heat": 2.1}, {"branch": 3, "at": "q = (1/5, 0, 0)", "equivalent_wavevectors": 2, "frequency_cm-1": 48, "speed_km_per_s": 6.9, "lifetime_ps": 30, "percent_of_heat": 2.1}, {"branch": 1, "at": "q = (1/5, 0, −1/9)", "equivalent_wavevectors": 2, "frequency_cm-1": 36, "speed_km_per_s": 4.5, "lifetime_ps": 66, "percent_of_heat": 1.9}, {"branch": 3, "at": "q = (1/5, 0, −1/9)", "equivalent_wavevectors": 2, "frequency_cm-1": 60, "speed_km_per_s": 6.8, "lifetime_ps": 28, "percent_of_heat": 1.9}], "heat_capacity_weighted_anharmonic_linewidth_percent_of_frequency": 1.8, "cubic_forces_at_classical_thermal_displacements_percent_of_harmonic": 20, "four_phonon_percent_of_heat_carrying_phonons_scattering": 6, "tunnelling_percent_of_conductivity": 4}, "structure": {"cell": {"a": 9.403, "b": 5.69, "c": 4.875, "beta": 96.67}, "sites": [["Ni", "4i", 0.29, 0, 0.9431], ["Mn", "2a", 0, 0, 0], ["Mn", "4h", 0, 0.2563, 0.5], ["O", "4i", 0.1034, 0, 0.3501], ["O", "4i", 0.3916, 0, 0.617], ["O", "8j", 0.117, 0.2289, 0.8498]], "relaxed_in": "r²SCAN+U (U = 2.4 eV on Ni and 1.7 eV on Mn)", "starting_structure": "a calculated one, made by putting other elements into a structure from the Materials Project or the Crystallography Open Database and relaxing it with the learned potential PET-OMat"}, "ground_state": {"method": "r²SCAN+U", "program": "dft", "energy_above_hull_meV_per_atom": 29, "magnetic_order": "ferrimagnetic"}, "notes_on_the_results": {"notes": ["The direction of the lowest principal value lies 7° from a.", "The conductivity would be 6% higher without four-phonon scattering, and 1% lower in the relaxation-time approximation.", "Our own correction for the longest sound waves, which phono3py's mesh samples poorly, gives 14% of the conductivity.", "The grains' walls are taken to scatter every phonon. The conductivity in grains includes 0.51 W/(m K) of tunnelling, which was calculated again with the walls' scattering added to the modes' widths. The values by axis within one grain include tunnelling.", "Tunnelling isn't calculated again for the mean values without four-phonon scattering and with one isotope of each element, but is held at 0.51 W/(m K).", "By the fitted force constants, the lowest optical mode at Γ is 183 cm⁻¹, moving the atoms mostly along c, with 89% of its kinetic energy on Ni and 11% on O; and the lowest mode of the waves that double the cell, at the zone-boundary point q = (1, 0, 0), is 58 cm⁻¹, moving the atoms mostly along c, with 44% of its kinetic energy on Mn (30% on Mn2 and 15% on Mn1), 30% on O (12% on O1 and 11% on O3) and 26% on Ni. A mode can be low because its atoms are heavy, so these shares needn't show which atom is held most loosely.", "A separate calculation of its harmonic spectrum, by frozen waves, found no imaginary mode at its own wavevectors."]}, "run_times": {"this_property": ["Drawing of randomly displaced supercells: 2 s on 4 vCPUs (AMD EPYC).", "r²SCAN+U single point, 112 runs (spin-polarised): from 18 s (39 atoms, 16 k-points) to 2.2 min (65 atoms, 24 k-points) on 16 vCPUs, summing to 88 min.", "PBEsol+U single point, 2 runs (13 atoms, spin-polarised): 14 s (72 k-points) and 32 s (288 k-points) on 4 vCPUs (Intel Xeon).", "PBEsol+U relaxation (13 atoms, 72 k-points, spin-polarised, 6 steps): 9 s on 16 vCPUs (Intel Xeon).", "PBEsol+U single point with band energies, 3 runs (13 atoms, 288 k-points, spin-polarised): from 13 s (bands at 133 k-points) to 17 s (bands at 30 k-points) on 16 vCPUs (Intel Xeon), summing to 45 s.", "PBEsol+U DFPT permittivity and Born charges with their ground state (13 atoms, 135 k-points, further k-points of its own for the field's response, spin-polarised): 93 s on 16 vCPUs (Intel Xeon).", "phono3py and FourPhonon, phonon Boltzmann transport with three-phonon scattering and randomly sampled four-phonon processes, after a fit of force constants to given forces (13 atoms, 630 three-phonon q-points): 5.9 min on 16 vCPUs (AMD EPYC).", "Together these used 26 vCPU-hours."]}}